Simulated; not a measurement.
{"fragment": "Al(CH3)3", "formula": "AlC3H9", "covered_by": "CH3*, 10 in the cell, or 6.8 a nm²", "face": "θ-CuAl₂(001)", "about": "Part of a network of reactions for the thermal atomic layer deposition of CuAl2 on itself. The slab was cut from the crystal at rev-vdW-DF2's lattice (a = 6.044, c = 4.870 Å), and is 7.1 Å thick, with its lowest 55% of atoms held and Al outermost. In rev-vdW-DF2 it had the lowest surface energy of 29 endings of 9 low-index faces that aren't polar, each in its smallest cell, at chemical potentials midway between those of the film's equilibria with its two neighbouring solids. In rev-vdW-DF2's tests of this slab with Cl, CO and an adatom, a finer k-mesh than the energies' moved an energy of adsorption by up to 0.07 eV (5.8%), a wider cell (where the site was the same) by 0.02 eV (1.8%), and more held layers by 0.10 eV (8.0%), where the percentages are of those energies' mean size. The film is taken to be this form of the crystal, though it may grow in another, or be amorphous.", "method": "Plane-wave PAW DFT in our DFT code. rev-vdW-DF2 made the structures and vibrations, from starts that learned potentials proposed, and r²SCAN+rVV10, optB88-vdW and RPBE are single points on those structures. optB88-vdW is close kin to rev-vdW-DF2, so their agreement shows little. RPBE has no dispersion, so it binds large fragments too weakly, to the slab and to each other. A star marks what is adsorbed. Energies are electronic, with no zero-point energy unless they say so. PET-MAD ran with D3 dispersion. The slab is Al64Cu24, with its lowest 48 atoms held, in a cell of 1.46 nm² by 27.5 Å, with a dipole correction. Its k-mesh is 3×3 for structures and 3×3 for energies, which are extrapolated from a Gaussian smearing of 0.2 eV. Each energy had a search for lower electronic states. rev-vdW-DF2's also tested for a magnet, and the other methods have spin only where it found one. In a bond or a structure the slab's atoms are marked (s) and the layer's (l), and z is from the slab's highest atom under the layer alone. Atoms count as bonded within 1.22 times the sum of their covalent radii plus 0.1 Å, and hollows of different stacking aren't told apart. Wavenumbers are with the slab held still, so by the reduced mass the stretch of a bond to one of its atoms is too low, by up to about half where that atom is much the lighter. The layer is held still too, so the stretch of a heavy atom's bond to one of its light atoms can be several times too low. The layer's copies are spectators, and whatever the equation names is added to them. Every structure has that same count, which stay whole on the slab but are arranged anew, and its energy is taken against the layer alone, as its own search arranged it, which needn't be the lowest way. What is added can squeeze the spectators into the rest of a small cell, which can cost more than on a wide face at this coverage. Only a metal atom that is added, bare or in a complex, may bond to spectators, and not if one of its ligands is their like. Any other bond to one counts as another species, and so as another step. Whether such a layer would form, or last at a process's temperature, isn't tested here.", "the_layer_alone_in_rev-vdW-DF2": {"copies_by_their_bonds": {"C to 1 Al": 10}, "it_rebuilds_the_face": "It moves atoms of the slab by up to about 0.9 Å."}, "known_errors": ["Against 9 binding energies of H, O and small molecules on Ru, Rh and Ir, derived from measurements, the mean absolute error was 0.33 eV (29% of the mean size) in rev-vdW-DF2, 0.49 (43%) in r²SCAN+rVV10, 0.33 (29%) in optB88-vdW and 0.29 (25%) in RPBE. In rev-vdW-DF2, all of them were too strong. RPBE's error is mostly that of NH₃ and two alkanes, which it binds too weakly or not at all. In rev-vdW-DF2, 7 differences between them of over 0.2 eV (0.61 on average) were 25% off, and 100% had the right sign. So rev-vdW-DF2 missed our pass mark (0.2 eV and 25%, with differences under 50% off and 85% right in sign). Trends between faces are barely tested. No measured case had a halogen, a precursor or a large ligand, or was on Mo or a compound.", "In all 26 whole reactions that were checked against tabulated enthalpies (of metal halides, carbonyls and RuO₄), all four methods put the way from the gaseous precursor to the film too far uphill, by a mean 1.6 to 1.9 eV a molecule (47% to 57% of the mean size). Their spread doesn't show this error, and how it's shared among the steps is unknown.", "That check is of clean faces. Among spectators only two values were checked, water's binding among O on Ru and CO's barrier to burning among O on Rh (with 0.44 of a layer, against the measured 0.5), and the mean absolute error was 0.18 eV (20% of the mean size) in rev-vdW-DF2, 0.33 (37%) in r²SCAN+rVV10, 0.18 (21%) in optB88-vdW and 0.27 (30%) in RPBE. These are too few for a pass.", "A lower arrangement may exist. A fragment that is no step's reactant has seldom had such a start.", "Of 161 random states and tops on covered faces, a search twice as long from another seed found one lower by over 0.1 eV for 29 (18%), by 1.12 eV at most, and only a higher one for 25. It found one for 1 of the 2 that had none.", "In 14 random cases with no spin in the narrower cells, VASP's r²SCAN+rVV10 gave the saddles' heights over their two ends within 0.008 eV of this program's on average (1.0% of their mean size), and 0.04 eV at worst."], "search": "The learned potential PET-MAD relaxed 56 starts, and then 32 changes to the lowest. The starts brought the free molecule down onto the layer or into a hole in it, or took its poses from the clean face, so a lower form may lie behind a barrier. Some were set aside, as it bonded to a spectator (3 starts). Another learned potential relaxed the lowest again. DFT relaxed 5 of the proposed structures.", "reaction": "Al(CH3)3(g) → Al(CH3)3*", "its_energy_eV": {"covered": {"rev-vdW-DF2": -0.5, "r²SCAN+rVV10": -0.56, "optB88-vdW": -0.65, "RPBE": 0.22, "range": "0.87 eV, 180% of their mean size (0.15 eV without RPBE)", "signs": "differ, but only by RPBE's"}, "clean": {"rev-vdW-DF2": -0.98, "r²SCAN+rVV10": -1.14, "optB88-vdW": -1.03, "RPBE": -0.21}}, "rise_from_the_clean_face_eV": {"rev-vdW-DF2": 0.48, "r²SCAN+rVV10": 0.57, "optB88-vdW": 0.38, "RPBE": 0.43, "range": "0.19 eV, 41% of their mean size (0.19 eV without RPBE)", "signs": "agree"}, "entrance": "PET-MAD pressed the molecule through the layer onto the slab and lifted it off in several ways, and DFT relaxed only the highest point of the lowest one or two, with the height of its centre held and springs that keep its bonds from stretching far, which can raise it. A point whose layer then moved by over 0.8 Å is passed over, so the easiest way in may be lower. It lay 4.7 Å from the slab, and at 0.22 eV against the free molecule in rev-vdW-DF2. It was still 1.5 Å above the layer there, so that energy probably comes from bending the molecule or rearranging the layer, which weren't told apart. It may be a real cost of getting ready to bind, or may be the search's. The layer moved by up to 0.3 Å in that relaxation, so a point further in may lie higher.", "in_rev-vdW-DF2": {"bonded": "it lies clear of the slab", "bonded_on_the_clean_face": "Al to 2 Al; C to 1 Al", "bonds_to_the_slab_Å": "none, and the nearest contact is 3.50 Å", "own_bonds_Å": {"Al1–C2": 1.99, "Al1–C6": 1.97, "Al1–C10": 1.97}, "bader_charge_e": -0.01, "bader_charges_e": {"Al1": 2.26, "C2": -0.7, "C6": -0.71, "C10": -0.71}, "work_function_eV": {"the_layer_alone": 4.59, "with_it": 4.79}, "wavenumbers_cm-1": "40 44 63 65 100 111 122 137 147 169 183 186 505 555 570 574 620 629 690 725 726 1178 1184 1186 1399 1400 1401 1406 1407 1411 2903 2917 2919 2966 2980 2980 2993 2998 3002", "to_the_nearest_spectators_Å": ["H9–H(l) 2.42", "H3–H(l) 2.47", "H5–H(l) 2.50"], "structure_Å": "Al1 0.00 0.00 4.46; C2 1.07 -1.57 3.88; H3 1.01 -1.75 2.79; H4 0.71 -2.49 4.36; H5 2.14 -1.46 4.12; C6 -1.88 -0.31 4.96; H7 -2.50 0.60 4.92; H8 -1.92 -0.66 6.01; H9 -2.37 -1.08 4.36; C10 0.92 1.63 5.07; H11 0.30 2.54 4.96; H12 1.88 1.81 4.56; H13 1.16 1.55 6.15; H(l) -3.00 -2.11 2.26; H(l) -0.93 -3.18 2.22; H(l) 3.54 -1.71 2.07"}, "notes": ["Al(CH3)3* is bound differently on the clean face (Al to 2 Al; C to 1 Al), so the two faces' values are of unlike states."], "notes_on_the_results": {"doubts": ["Al(CH3)3*, with the layer, moves an atom of the slab by about 0.88 Å, so it doesn't simply lie on the face as that was cut."]}, "run_times": ["a search for a fragment's layers with the learned potential PET-MAD (168 atoms): 4,429 s on 16 vCPUs (AMD EPYC).", "anneals by molecular dynamics, and relaxations with a learned potential, and not DFT (128 atoms): 102 s on one shared H100.", "relaxations with a learned potential, and not DFT, 2 runs (128 to 141 atoms): 1 to 2 s each on one shared H100.", "rev-vdW-DF2 relaxation of a slab in our DFT code, 9 runs (128 to 141 atoms): 74 to 1,055 s each on 16 vCPUs (AMD EPYC, Intel Xeon).", "rev-vdW-DF2 single point on a slab in our DFT code, with a search for lower electronic states, 5 runs (128 to 141 atoms): 61 to 1,712 s each on 16 vCPUs (AMD EPYC, Intel Xeon).", "a search for a fragment's poses with the learned potential PET-MAD (101 atoms): 683 s on 16 vCPUs (AMD EPYC).", "a search for a fragment's poses among spectators with the learned potential PET-MAD (141 atoms): 1,204 s on 16 vCPUs (AMD EPYC).", "r²SCAN+rVV10 single point on a slab in our DFT code, with a search for lower electronic states, 3 runs (128 to 141 atoms): 219 to 435 s each on 16 vCPUs (AMD EPYC, Intel Xeon).", "optB88-vdW single point on a slab in our DFT code, with a search for lower electronic states, 3 runs (128 to 141 atoms): 81 to 165 s each on 16 vCPUs (AMD EPYC, Intel Xeon).", "RPBE single point on a slab in our DFT code, with a search for lower electronic states, 3 runs (128 to 141 atoms): 41 to 183 s each on 16 vCPUs (AMD EPYC, Intel Xeon).", "rev-vdW-DF2 force constants of an adsorbate by finite differences in our DFT code, 3 runs (141 atoms): 676 to 1,544 s each on 16 vCPUs (AMD EPYC, Intel Xeon).", "rev-vdW-DF2 relaxation with a molecule's height held in our DFT code, with the learned potential PET-MAD choosing the steps, 2 runs (141 atoms): 193 to 334 s each on 16 vCPUs (AMD EPYC)."]}